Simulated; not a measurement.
{"material": "Ge/Al₀.₅Ga₀.₅As on GaAs(110)", "family": "junctions between semiconductors of different families", "design": {"substrate": "GaAs", "face": "110", "first": "Ge", "second": "Al0.5Ga0.5As"}, "junction": "Ge/Al₀.₅Ga₀.₅As on GaAs(110)", "substrate": "GaAs", "face": "110", "method": "VASP. Each layer is strained to the substrate's lattice and relaxed in r²SCAN+rVV10. Its band edges are HSE06's, plus the shift that spin–orbit coupling gives the valence edge in r²SCAN. A superlattice of the two, relaxed in r²SCAN, lines them up. An alloy's conduction edge is the centre of its lowest unfolded valley. Its valence edge comes from the centre of its cell's three top levels, split again by the standard three-band formula, with its parents' calculated splitting under this strain and the cell's own strength of spin–orbit coupling.", "check_against_measurements": {"summary": "Against 14 measured junctions between families, the barrier for holes missed by 0.38 eV on average and by up to 0.75. Ten have germanium or its tin alloy as one side, six of them from one laboratory, and all ten steps came out too large in size. Only two join a III–V to a II–VI, and both came out about 0.2 eV too small. The other two, with silicon and copper chloride, came out 0.6 eV too small, and silicon-rich layers were left out of these rules after that was seen. Ten were measured on (001), where the offset depends on the interface's make-up, and all were calculated on (110). Barriers for electrons missed by 0.34 on average, their changes were no better than predicting none, and the gaps weren't scored.", "properties": {"barrier for holes": {"bar": "missed, with values 0.38 eV off on average against a bar of 0.34, though its error in a change is 0.17 where predicting no change has 0.49", "least_change_taken_as_resolved": "0.65 eV"}}, "failed": {"barrier for electrons": "an error in a change of 0.34 eV, against a bar of 0.17 and 0.33 for predicting no change"}}, "limits": "The atoms are at rest and the interfaces abrupt. Each layer is taken as coherent and uniform, whether or not it could be grown so. This method's gaps are mostly too small, by up to about 0.3 eV in cubic III–V compounds, 0.5 in cubic II–VI ones and 0.9 in ZnO, so it can close a narrow gap that is really open. Real interfaces between families mix and dope each other, which is left out. Against the centre of the top levels in cells of 256 atoms, in r²SCAN without spin–orbit coupling, an alloy's valence edge was mostly within 0.04 eV, but up to 0.12 too low in alloys of very unlike anions, whose highest, partly localised level lay up to 0.18 above it. The small cell also mixes the valleys, so the conduction edge can lie 0.3 eV above the cell's lowest level, and is then uncertain by about 0.1.", "definition": "A barrier is the step in energy that a carrier meets in passing from the first layer into the second, as the mean of the superlattice's two interfaces. For electrons it is the second layer's conduction edge less the first's, and for holes the first layer's valence edge less the second's.", "barriers_eV": {"HSE06": {"electrons": 0.316, "holes": 0.921}, "HSE06 with spin–orbit coupling": {"electrons": 0.316, "holes": 0.916}}, "alignment_as_calculated": "of type I, with both carriers in the first layer, though its smaller barrier is near enough to zero for the method's error to change the type", "first_layer": {"material": "Ge", "cell": "four atoms", "unstrained_a_by_Vegards_law_A": 5.65, "mean_strain_in_plane_percent": 0.02, "strain_along_growth_axis_percent": 0.04, "mean_tensile_stress_in_plane_GPa": -0.0, "mean_bond_lengths_A": {"Ge–Ge": 2.447}, "band_gap_eV": {"HSE06": 0.806, "HSE06 with spin–orbit coupling": 0.711}, "HSE06_valleys_above_conduction_edge_eV": {"L": [0.0, 0.0, -0.0, -0.0], "Γ": [0.08], "Δ": [0.24, 0.24, 0.24], "X": [0.44, 0.44, 0.44]}, "r2SCAN_splitting_of_top_two_valence_bands_eV": 0.002, "structure_before_relaxing": {"cell_A": [[3.996, 0.0, 0.0], [0.0, 5.651, 0.0], [0.0, 0.0, 3.995]], "symbols": ["Ge", "Ge", "Ge", "Ge"], "positions_A": [[0.0, 0.0, 0.999], [0.0, 1.413, 2.996], [1.998, 2.826, 2.996], [1.998, 4.238, 0.999]]}, "structure_after_relaxing": {"cell_A": [[3.996, 0.0, 0.0], [0.0, 5.651, 0.0], [0.0, 0.0, 3.997]], "symbols": ["Ge", "Ge", "Ge", "Ge"], "positions_A": [[0.0, 0.0, 0.999], [-0.0, 1.413, 2.998], [1.998, 2.826, 2.998], [1.998, 4.238, 0.999]]}}, "second_layer": {"material": "Al0.5Ga0.5As", "cell": "one special quasirandom structure of 32 atoms", "unstrained_a_by_Vegards_law_A": 5.658, "mean_strain_in_plane_percent": -0.12, "strain_along_growth_axis_percent": 0.08, "mean_tensile_stress_in_plane_GPa": -0.3, "mean_bond_lengths_A": {"Al–As": 2.449, "Ga–As": 2.449}, "band_gap_eV": {"HSE06": 2.043, "HSE06 with spin–orbit coupling": 1.943}, "HSE06_valleys_above_conduction_edge_eV": {"X": [0.02, 0.02, 0.0], "Γ": [0.07], "Δ": [0.09, 0.09, 0.07], "L": [0.23, 0.23, 0.21, 0.21]}, "splitting_of_top_two_valence_bands_from_its_parents_under_this_strain_eV": 0.01, "small_cells_own_highest_level_above_the_valence_edge_eV": -0.001, "structure_before_relaxing": {"cell_A": [[7.992, 0.0, 0.0], [0.0, 11.302, 0.0], [0.0, 0.0, 8.008]], "symbols": ["Al", "As", "Al", "As", "Ga", "As", "Al", "As", "Al", "As", "Al", "As", "Al", "As", "Ga", "As", "Ga", "As", "Al", "As", "Ga", "As", "Ga", "As", "Al", "As", "Ga", "As", "Ga", "As", "Ga", "As"], "positions_A": [[0.0, 0.0, 1.001], [0.0, 1.413, 3.003], [1.998, 2.826, 3.003], [1.998, 4.238, 1.001], [0.0, 0.0, 5.005], [0.0, 1.413, 7.007], [1.998, 2.826, 7.007], [1.998, 4.238, 5.005], [0.0, 5.651, 1.001], [0.0, 7.064, 3.003], [1.998, 8.476, 3.003], [1.998, 9.889, 1.001], [0.0, 5.651, 5.005], [0.0, 7.064, 7.007], [1.998, 8.476, 7.007], [1.998, 9.889, 5.005], [3.996, 0.0, 1.001], [3.996, 1.413, 3.003], [5.994, 2.826, 3.003], [5.994, 4.238, 1.001], [3.996, 0.0, 5.005], [3.996, 1.413, 7.007], [5.994, 2.826, 7.007], [5.994, 4.238, 5.005], [3.996, 5.651, 1.001], [3.996, 7.064, 3.003], [5.994, 8.476, 3.003], [5.994, 9.889, 1.001], [3.996, 5.651, 5.005], [3.996, 7.064, 7.007], [5.994, 8.476, 7.007], [5.994, 9.889, 5.005]]}, "structure_after_relaxing": {"cell_A": [[7.992, 0.0, 0.0], [0.0, 11.302, 0.0], [0.0, 0.0, 8.008]], "symbols": ["Al", "As", "Al", "As", "Ga", "As", "Al", "As", "Al", "As", "Al", "As", "Al", "As", "Ga", "As", "Ga", "As", "Al", "As", "Ga", "As", "Ga", "As", "Al", "As", "Ga", "As", "Ga", "As", "Ga", "As"], "positions_A": [[-0.0, -0.0, 1.0], [0.0, 1.412, 3.003], [1.999, 2.824, 3.004], [1.997, 4.238, 1.002], [-0.001, -0.0, 5.007], [0.001, 1.413, 7.008], [1.998, 2.828, 7.006], [1.997, 4.239, 5.005], [-0.001, 5.654, 1.0], [0.001, 7.064, 3.003], [1.999, 8.479, 3.004], [1.997, 9.889, 1.001], [-0.001, 5.657, 5.006], [0.0, 7.065, 7.008], [1.999, 8.481, 7.006], [1.998, 9.889, 5.005], [3.997, -0.003, 1.0], [3.995, 1.411, 3.003], [5.993, 2.821, 3.004], [5.994, 4.236, 1.002], [3.997, -0.001, 5.007], [3.994, 1.412, 7.007], [5.992, 2.823, 7.005], [5.995, 4.238, 5.004], [3.997, 5.65, 1.001], [3.995, 7.063, 3.002], [5.992, 8.478, 3.004], [5.995, 9.888, 1.001], [3.998, 5.654, 5.007], [3.996, 7.064, 7.009], [5.992, 8.479, 7.006], [5.994, 9.888, 5.005]]}}, "superlattice_before_relaxing": {"cell_A": [[7.992, 0.0, 0.0], [0.0, 11.302, 0.0], [0.0, 0.0, 32.004]], "symbols": ["Ge", "Ge", "Ge", "Ge", "Ge", "Ge", "Ge", "Ge", "Ge", "Ge", "Ge", "Ge", "Ge", "Ge", "Ge", "Ge", "Ge", "Ge", "Ge", "Ge", "Ge", "Ge", "Ge", "Ge", "Ge", "Ge", "Ge", "Ge", "Ge", "Ge", "Ge", "Ge", "Ge", "Ge", "Ge", "Ge", "Ge", "Ge", "Ge", "Ge", "Ge", "Ge", "Ge", "Ge", "Ge", "Ge", "Ge", "Ge", "Ge", "Ge", "Ge", "Ge", "Ge", "Ge", "Ge", "Ge", "Ge", "Ge", "Ge", "Ge", "Ge", "Ge", "Ge", "Ge", "Al", "As", "Al", "As", "Ga", "As", "Al", "As", "Al", "As", "Al", "As", "Al", "As", "Ga", "As", "Ga", "As", "Al", "As", "Ga", "As", "Ga", "As", "Al", "As", "Ga", "As", "Ga", "As", "Ga", "As", "Al", "As", "Al", "As", "Ga", "As", "Al", "As", "Al", "As", "Al", "As", "Al", "As", "Ga", "As", "Ga", "As", "Al", "As", "Ga", "As", "Ga", "As", "Al", "As", "Ga", "As", "Ga", "As", "Ga", "As"], "positions_A": [[0.0, 0.0, 0.999], [0.0, 1.413, 2.998], [1.998, 2.826, 2.998], [1.998, 4.238, 0.999], [0.0, 0.0, 4.996], [0.0, 1.413, 6.994], [1.998, 2.826, 6.994], [1.998, 4.238, 4.996], [0.0, 0.0, 8.993], [0.0, 1.413, 10.991], [1.998, 2.826, 10.991], [1.998, 4.238, 8.993], [0.0, 0.0, 12.99], [0.0, 1.413, 14.988], [1.998, 2.826, 14.988], [1.998, 4.238, 12.99], [0.0, 5.651, 0.999], [0.0, 7.064, 2.998], [1.998, 8.477, 2.998], [1.998, 9.889, 0.999], [0.0, 5.651, 4.996], [0.0, 7.064, 6.994], [1.998, 8.477, 6.994], [1.998, 9.889, 4.996], [0.0, 5.651, 8.993], [0.0, 7.064, 10.991], [1.998, 8.477, 10.991], [1.998, 9.889, 8.993], [0.0, 5.651, 12.99], [0.0, 7.064, 14.988], [1.998, 8.477, 14.988], [1.998, 9.889, 12.99], [3.996, 0.0, 0.999], [3.996, 1.413, 2.998], [5.994, 2.826, 2.998], [5.994, 4.238, 0.999], [3.996, 0.0, 4.996], [3.996, 1.413, 6.994], [5.994, 2.826, 6.994], [5.994, 4.238, 4.996], [3.996, 0.0, 8.993], [3.996, 1.413, 10.991], [5.994, 2.826, 10.991], [5.994, 4.238, 8.993], [3.996, 0.0, 12.99], [3.996, 1.413, 14.988], [5.994, 2.826, 14.988], [5.994, 4.238, 12.99], [3.996, 5.651, 0.999], [3.996, 7.064, 2.998], [5.994, 8.477, 2.998], [5.994, 9.889, 0.999], [3.996, 5.651, 4.996], [3.996, 7.064, 6.994], [5.994, 8.477, 6.994], [5.994, 9.889, 4.996], [3.996, 5.651, 8.993], [3.996, 7.064, 10.991], [5.994, 8.477, 10.991], [5.994, 9.889, 8.993], [3.996, 5.651, 12.99], [3.996, 7.064, 14.988], [5.994, 8.477, 14.988], [5.994, 9.889, 12.99], [7.991, 11.302, 16.988], [0.0, 1.412, 18.99], [1.999, 2.824, 18.992], [1.997, 4.238, 16.989], [7.991, 11.302, 20.994], [0.001, 1.413, 22.995], [1.998, 2.828, 22.993], [1.997, 4.239, 20.992], [7.991, 5.654, 16.988], [0.001, 7.064, 18.99], [1.999, 8.479, 18.991], [1.997, 9.889, 16.989], [7.991, 5.657, 20.994], [0.0, 7.065, 22.995], [1.999, 8.481, 22.993], [1.998, 9.889, 20.992], [3.997, 11.299, 16.987], [3.995, 1.411, 18.991], [5.993, 2.821, 18.991], [5.994, 4.236, 16.989], [3.997, 11.301, 20.994], [3.994, 1.412, 22.995], [5.992, 2.823, 22.993], [5.995, 4.238, 20.991], [3.997, 5.65, 16.988], [3.995, 7.063, 18.99], [5.992, 8.478, 18.991], [5.995, 9.888, 16.988], [3.998, 5.654, 20.994], [3.996, 7.064, 22.996], [5.992, 8.479, 22.994], [5.994, 9.888, 20.993], [7.991, 11.302, 24.996], [0.0, 1.412, 26.998], [1.999, 2.824, 27.0], [1.997, 4.238, 24.997], [7.991, 11.302, 29.003], [0.001, 1.413, 31.004], [1.998, 2.828, 31.002], [1.997, 4.239, 29.0], [7.991, 5.654, 24.996], [0.001, 7.064, 26.999], [1.999, 8.479, 26.999], [1.997, 9.889, 24.997], [7.991, 5.657, 29.002], [0.0, 7.065, 31.004], [1.999, 8.481, 31.002], [1.998, 9.889, 29.0], [3.997, 11.299, 24.995], [3.995, 1.411, 26.999], [5.993, 2.821, 27.0], [5.994, 4.236, 24.998], [3.997, 11.301, 29.003], [3.994, 1.412, 31.003], [5.992, 2.823, 31.001], [5.995, 4.238, 29.0], [3.997, 5.65, 24.997], [3.995, 7.063, 26.998], [5.992, 8.478, 27.0], [5.995, 9.888, 24.997], [3.998, 5.654, 29.003], [3.996, 7.064, 31.004], [5.992, 8.479, 31.002], [5.994, 9.888, 29.001]]}, "superlattice_after_relaxing": {"cell_A": [[7.992, 0.0, 0.0], [0.0, 11.302, 0.0], [0.0, 0.0, 32.004]], "symbols": ["Ge", "Ge", "Ge", "Ge", "Ge", "Ge", "Ge", "Ge", "Ge", "Ge", "Ge", "Ge", "Ge", "Ge", "Ge", "Ge", "Ge", "Ge", "Ge", "Ge", "Ge", "Ge", "Ge", "Ge", "Ge", "Ge", "Ge", "Ge", "Ge", "Ge", "Ge", "Ge", "Ge", "Ge", "Ge", "Ge", "Ge", "Ge", "Ge", "Ge", "Ge", "Ge", "Ge", "Ge", "Ge", "Ge", "Ge", "Ge", "Ge", "Ge", "Ge", "Ge", "Ge", "Ge", "Ge", "Ge", "Ge", "Ge", "Ge", "Ge", "Ge", "Ge", "Ge", "Ge", "Al", "As", "Al", "As", "Ga", "As", "Al", "As", "Al", "As", "Al", "As", "Al", "As", "Ga", "As", "Ga", "As", "Al", "As", "Ga", "As", "Ga", "As", "Al", "As", "Ga", "As", "Ga", "As", "Ga", "As", "Al", "As", "Al", "As", "Ga", "As", "Al", "As", "Al", "As", "Al", "As", "Al", "As", "Ga", "As", "Ga", "As", "Al", "As", "Ga", "As", "Ga", "As", "Al", "As", "Ga", "As", "Ga", "As", "Ga", "As"], "positions_A": [[-0.001, 0.023, 1.027], [0.002, 1.5, 2.987], [1.998, 2.918, 2.999], [1.998, 4.259, 0.959], [0.0, 0.077, 4.984], [0.0, 1.487, 6.987], [1.998, 2.901, 7.001], [1.998, 4.313, 5.004], [-0.0, 0.076, 8.986], [-0.0, 1.49, 10.982], [1.998, 2.903, 11.002], [1.998, 4.314, 9.0], [-0.0, 0.092, 12.984], [-0.001, 1.432, 15.025], [1.993, 2.844, 14.947], [1.999, 4.329, 12.997], [0.004, 5.674, 1.032], [-0.001, 7.149, 2.988], [1.998, 8.562, 3.001], [1.999, 9.916, 0.969], [-0.0, 5.727, 4.986], [-0.0, 7.138, 6.987], [1.998, 8.552, 7.0], [1.998, 9.964, 5.002], [-0.0, 5.727, 8.987], [-0.0, 7.139, 10.984], [1.997, 8.553, 11.001], [1.997, 9.964, 8.999], [-0.0, 5.743, 12.987], [-0.001, 7.087, 15.025], [1.998, 8.496, 14.946], [1.996, 9.978, 12.997], [3.997, 0.024, 1.028], [3.994, 1.501, 2.988], [5.994, 2.911, 3.001], [5.994, 4.267, 0.97], [3.995, 0.076, 4.985], [3.995, 1.487, 6.988], [5.994, 2.9, 7.0], [5.994, 4.313, 5.002], [3.996, 0.075, 8.987], [3.996, 1.49, 10.984], [5.994, 2.903, 11.001], [5.993, 4.314, 8.999], [3.996, 0.086, 12.982], [3.996, 1.44, 15.014], [5.998, 2.845, 14.946], [5.992, 4.329, 12.996], [3.992, 5.674, 1.03], [3.997, 7.15, 2.987], [5.994, 8.563, 3.003], [5.993, 9.915, 0.969], [3.996, 5.727, 4.985], [3.996, 7.138, 6.986], [5.994, 8.552, 7.0], [5.994, 9.966, 5.003], [3.996, 5.727, 8.986], [3.996, 7.14, 10.983], [5.994, 8.553, 11.002], [5.994, 9.964, 9.0], [3.996, 5.744, 12.986], [3.996, 7.087, 15.025], [5.993, 8.496, 14.948], [5.995, 9.979, 12.998], [7.994, 11.26, 16.994], [0.0, 1.334, 19.016], [2.0, 2.738, 19.0], [1.997, 4.185, 17.013], [7.991, 11.23, 21.014], [0.002, 1.345, 23.007], [1.998, 2.76, 22.99], [1.996, 4.168, 20.989], [7.991, 5.613, 16.991], [0.002, 6.988, 19.015], [2.0, 8.397, 18.996], [2.004, 9.839, 17.007], [7.992, 5.585, 21.011], [0.0, 6.994, 23.006], [1.999, 8.411, 22.988], [1.999, 9.819, 20.988], [3.996, 11.28, 16.963], [3.996, 1.331, 19.009], [5.991, 2.736, 19.001], [5.995, 4.183, 17.013], [3.997, 11.23, 21.008], [3.993, 1.344, 23.002], [5.992, 2.754, 22.989], [5.997, 4.168, 20.989], [3.998, 5.609, 16.99], [3.994, 6.983, 19.015], [5.99, 8.397, 18.993], [5.989, 9.843, 17.006], [3.999, 5.582, 21.014], [3.996, 6.994, 23.009], [5.992, 8.408, 22.988], [5.993, 9.818, 20.99], [7.992, 11.231, 25.0], [-0.0, 1.34, 27.0], [1.998, 2.75, 26.983], [1.997, 4.169, 24.988], [7.989, 11.214, 28.996], [-0.005, 1.367, 30.976], [1.999, 2.787, 30.995], [1.996, 4.162, 28.974], [7.99, 5.582, 25.002], [0.001, 6.992, 27.004], [1.999, 8.404, 26.986], [1.997, 9.818, 24.99], [7.989, 5.573, 29.0], [0.001, 7.021, 30.983], [1.997, 8.457, 31.027], [1.998, 9.807, 28.981], [3.998, 11.228, 24.996], [3.996, 1.34, 26.998], [5.993, 2.748, 26.987], [5.995, 4.167, 24.991], [3.998, 11.215, 28.993], [4.001, 1.366, 30.975], [5.992, 2.805, 31.027], [5.997, 4.157, 28.981], [3.998, 5.576, 25.002], [3.994, 6.99, 27.001], [5.991, 8.405, 26.984], [5.996, 9.819, 24.986], [4.0, 5.571, 29.002], [3.995, 7.024, 30.982], [5.994, 8.454, 31.027], [5.993, 9.803, 28.982]]}, "run_times": ["r²SCAN+rVV10 relaxation of a strained layer in VASP, 2 runs (4 to 32 atoms): 121 to 694 s each on 16 vCPUs (AMD EPYC).", "r²SCAN and HSE06 levels of a strained layer in VASP, 2 runs (4 to 32 atoms): 413 to 850 s each on 16 vCPUs (AMD EPYC).", "r²SCAN levels of a strained layer, without and with spin–orbit coupling, in VASP, 2 runs (4 to 32 atoms): 45 to 570 s each on 16 vCPUs (AMD EPYC).", "r²SCAN relaxation of the superlattice in VASP, 2 runs (128 atoms): 4,732 to 5,571 s each on 60 vCPUs (AMD EPYC)."]}